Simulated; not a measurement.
{"formula": "Y4BiAsTe2", "space_group": "P2/m", "property": "electric field gradients and quadrupole couplings", "method": {"name": "r²SCAN+rVV10", "program": "dft", "known_error": "In our tests on 74 crystals, 83 quadrupole couplings of various elements lay typically 10% from the measured ones, and within 25% four times in five, though small ones can be far off."}, "notes": ["The gradients are for atoms at rest. Vzz is the tensor's principal value of largest size. A coupling is the size of eQVzz/h, for the isotope's tabulated quadrupole moment Q (Stone, IAEA, INDC(NDS)-0833, 2021, and for Bi arXiv:2503.19488). A site's number counts its element's sites in the structure's order. The gradients are calculated with harder PAW data than usual, which can change the gradients at elements other than Bi by about a tenth.", "Spin–orbit coupling is left out, which can move the gradients at and beside Bi and Te. In our tests it moved some heavy elements' by next to nothing, and Bi's in Bi₂Se₃ by over half."], "caution": "Some of these results are doubtful; see the notes after them.", "structure": {"cell": {"a": 7.483, "b": 4.292, "c": 7.492, "beta": 109.15}, "sites": [["Y", "2m", 0.2251, 0, 0.7267], ["Y", "2n", 0.2353, 0.5, 0.2619], ["Bi", "1a", 0, 0, 0], ["As", "1f", 0, 0.5, 0.5], ["Te", "1e", 0.5, 0.5, 0], ["Te", "1g", 0.5, 0, 0.5]], "relaxed_in": "r²SCAN+rVV10", "starting_structure": "a calculated one from the Alexandria database"}, "values": {"sites": {"Y1": {"Vzz_1e21_V_per_m2": -0.56, "asymmetry": 0.37}, "Y2": {"Vzz_1e21_V_per_m2": 0.49, "asymmetry": 0.66}, "Bi": {"Vzz_1e21_V_per_m2": 2.92, "asymmetry": 0.06, "Vzz_axis": "at 47° to its shortest bond (to Y)", "isotope": "209Bi", "quadrupole_coupling_size_MHz": 29.7, "highest_NQR_line_MHz": 4.96}, "As": {"Vzz_1e21_V_per_m2": -1.04, "asymmetry": 0.83, "isotope": "75As", "quadrupole_coupling_size_MHz": 7.84, "highest_NQR_line_MHz": 4.34}, "Te1": {"Vzz_1e21_V_per_m2": 2.82, "asymmetry": 0.29}, "Te2": {"Vzz_1e21_V_per_m2": -2.0, "asymmetry": 0.17}}}, "ground_state": {"method": "r²SCAN+rVV10", "program": "dft", "energy_above_hull_meV_per_atom": 29, "magnetic_order": "none"}, "notes_on_the_results": {"notes": ["At Bi, a coarser mesh of k-points changes the gradient by 10%.", "By Löwdin's projections, Bi's p orbital along the axis of Vzz holds 1.33 electrons, and the two across it 1.32 each on average. These counts move charge from anions to cations, so they compare only between sites with like neighbours, and to about 0.03 electron. In our tests an imbalance of under 0.2 electron followed the gradient poorly.", "At Y1, Y2, As, Te1 and Te2, a coarser mesh of k-points may change the gradient by up to a quarter, or by 0.04 × 10²¹ V/m² where it is small.", "Where the asymmetry is near 1, Vzz's sign and axis say little."]}, "run_times": {"this_property": ["r²SCAN+rVV10 single point with electric field gradients, 2 runs (8 atoms, 800 eV cutoff): 65 s (864 k-points) and 87 s (1,760 k-points) on 16 vCPUs (AMD EPYC).", "r²SCAN+rVV10 single point (8 atoms, 384 k-points): 17 s on 16 vCPUs (AMD EPYC).", "Together these used 45 vCPU-minutes."]}}